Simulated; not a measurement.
{"formula": "Cs3KMn2Br8", "space_group": "P-3m1", "property": "relaxed structure and formation energy", "method": {"name": "r²SCAN+U+rVV10 (U = 1.7 eV on Mn)", "program": "dft", "known_error": "On oxides and halides with a U in our tests, it missed measured formation enthalpies by 0.03 eV per atom and volumes by 2% on average. Its competing phases and elements may have used any of our builds. Put on one zero, their energies agreed within 0.13 meV per atom in nine of ten, but about one magnetic run in fifty ended in another state."}, "notes": ["A learned potential took the relaxation's first steps, and DFT finished it. No distortion of lower symmetry was looked for, except any that an order of spins or orbitals brings, so the crystal may be unstable against one.", "The hull is built from a list of measured and predicted phases of these elements, in the same method. Most of those were relaxed by a learned potential and then loosely by DFT, which in a few left the potential's cell as it was.", "The energies of the metals with a U, and of O₂, F₂ and Cl₂, each have a shift that is fitted to measured formation enthalpies.", "A label such as Cs1 counts that element's sites, in the structure's order.", "The formation energy is relative to bcc Cs, bcc K, Mn's fitted energy and solid Br₂.", "Our list of phases has no other structure of this formula, so none was compared.", "Its gap is called direct or indirect in the zone of the magnetic cell, which is twice as large as the crystal's primitive cell and folds its bands.", "In our tests on five chlorides and bromides, the gap in r²SCAN with a U was up to 1.5 eV too narrow.", "r²SCAN+U+rVV10 can choose the wrong magnetic order, or give one to a crystal that really has none."], "structure": {"cell": {"a": 7.867, "c": 10.172}, "sites": [["Cs", "1a", 0, 0, 0], ["Cs", "2d", "1/3", "2/3", 0.3882], ["K", "1b", 0, 0, 0.5], ["Mn", "2d", "1/3", "2/3", 0.8108], ["Br", "2d", "1/3", "2/3", 0.0509], ["Br", "6i", 0.1684, 0.8316, 0.7007]], "relaxed_in": "r²SCAN+U+rVV10 (U = 1.7 eV on Mn)", "before_relaxation": {"source": "a calculated one from the Alexandria database", "space_group": "P-3m1", "cell": {"a": 8.209, "c": 10.307}, "sites": [["Cs", "1a", 0, 0, 0], ["Cs", "2d", "1/3", "2/3", 0.3736], ["K", "1b", 0, 0, 0.5], ["Mn", "2d", "1/3", "2/3", 0.7974], ["Br", "2d", "1/3", "2/3", 0.0337], ["Br", "6i", 0.1725, 0.8275, 0.6961]]}}, "values": {"formation_energy_eV_per_atom": -1.681, "energy_above_hull_meV_per_atom": 69, "band_gap_eV": 4.21, "gap_is_direct": true, "least_direct_gap_eV": 4.21, "density_g_per_cm3": 3.61, "volume_Å3_per_atom": 38.95, "magnetic_order": "antiferromagnetic", "kind_of_order_is_decided_in_this_method": true, "net_moment_μB_per_formula_unit": 0.0, "dimensions_of_bonding": 3, "is_polar": false, "nearest_neighbours_Å": {"Mn–Br": 2.44, "K–Br": 3.07, "Cs–Br": 3.43}, "neighbours": {"Cs1": "12 Br (6 at 3.81 and 6 at 4.57 Å) [distorted CsBr₁₂ icosahedron]", "Cs2": "10 Br (1 at 3.43, 3 at 3.89 and 6 at 4.04 Å)", "K": "6 Br at 3.07 Å [KBr₆ octahedron, angles 81 to 99°]", "Mn": "4 Br (1 at 2.44 and 3 at 2.51 Å) [MnBr₄ tetrahedron, angles 102 to 116°]", "Br1": "1 Mn at 2.44 Å and 4 Cs (1 at 3.43 and 3 at 4.57 Å)", "Br2": "1 Mn at 2.51 Å, 1 K at 3.07 Å and 4 Cs (1 at 3.81, 1 at 3.89 and 2 at 4.04 Å)"}, "lowest_mixture_of_other_formulas": [{"formula": "CsMnBr3", "space_group": "P6_3/mmc", "share_of_atoms": 0.714, "formation_energy_eV_per_atom": -1.643, "structure_is_from": "the Materials Project"}, {"formula": "CsBr", "space_group": "Pm-3m", "share_of_atoms": 0.143, "formation_energy_eV_per_atom": -2.06, "structure_is_from": "the Materials Project"}, {"formula": "KBr", "space_group": "Fm-3m", "share_of_atoms": 0.143, "formation_energy_eV_per_atom": -1.979, "structure_is_from": "the Materials Project"}], "energy_above_that_mixture_meV_per_atom": 69}, "notes_on_the_results": {"notes": ["The lowest orders that were compared lie within 1 meV per magnetic atom of each other, so in this method the crystal would order only below about 10 K, if at all, unless other pairs of spins couple more strongly.", "Occupations of the d shells' natural orbitals, out of 1 for each spin, with U = 1.7 eV on Mn: Mn, majority 1.00 × 4, 0.99 and minority 0.08 × 2, 0.07, 0.03 × 2."]}, "run_times": {"relaxation_and_ground_state": ["The learned potential PET-OMat, first guess at the structure, which DFT may not use (14 atoms): 7 s on 4 vCPUs (AMD EPYC).", "r²SCAN+U+rVV10 single point, 4 runs (14 atoms, spin-polarised): from 16 s (18 k-points) to 34 s (18 k-points, light settings) on 4 vCPUs (Intel Xeon), summing to 1.7 min.", "r²SCAN+U+rVV10 single point, 7 runs (spin-polarised, light settings): from 11 s (28 atoms, 9 k-points) to 23 s (28 atoms, 24 k-points) on 16 vCPUs, summing to 2.0 min.", "r²SCAN+U+rVV10 relaxation, 4 runs (spin-polarised): from 13 s (14 atoms, 144 k-points, 2 steps) to 66 s (28 atoms, 72 k-points, 2 steps) on 16 vCPUs, summing to 2.1 min.", "r²SCAN+U+rVV10 single point with band energies, 2 runs (28 atoms, 72 k-points, spin-polarised): 24 s (bands at 5 k-points) and 98 s (bands at 32 k-points) on 16 vCPUs.", "Together these used 1.8 vCPU-hours."]}}